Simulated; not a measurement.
{"formula": "Ru2ZrAl", "space_group": "P4/mmm", "property": "plasma frequency and Fermi velocity", "method": {"name": "r²SCAN", "program": "The DFT code and BoltzTraP2 26.3.1", "known_error": "In our tests on 28 metals, its plasma frequencies missed the measured ones by 13% in the median and were mostly too high, most of all in the magnets Fe and FeSn, at 1.7 and 2.6 times the measured."}, "notes": ["BoltzTraP2 interpolated the bands from 315 irreducible k-points. The sums over the Fermi surface are at 300 K, without spin–orbit coupling. The plasma frequency is Drude's, unscreened. All electrons are taken to have one mean free path λ, which isn't calculated. Correlations that make electrons heavier are left out."], "values": {"plasma_frequency_eV": 5.23, "rms_fermi_velocity_1e5_m_per_s": 5.67, "resistivity_times_mean_free_path_1e-16_ohm_m2": 11.0, "lowest_plasma_frequency_eV": 4.72, "highest_plasma_frequency_eV": 6.11, "resistivity_times_mean_free_path_along_best_axis_1e-16_ohm_m2": 8.66, "resistivity_times_mean_free_path_along_worst_axis_1e-16_ohm_m2": 12.7}, "structure": {"cell": {"a": 4.378, "c": 3.189}, "sites": [["Ru", "2e", 0, 0.5, 0.5], ["Zr", "1a", 0, 0, 0], ["Al", "1c", 0.5, 0.5, 0]], "relaxed_in": "r²SCAN", "starting_structure": "a calculated one from the Open Quantum Materials Database"}, "ground_state": {"method": "r²SCAN", "program": "dft", "energy_above_hull_meV_per_atom": 2, "magnetic_order": "none"}, "notes_on_the_results": {"notes": ["The plasma frequency is 4.72 eV in the ab plane and 6.11 along c, with a root mean square of 5.23. On their own k-mesh, these sums have 0.50 states per eV and atom at the Fermi level.", "The resistivity times λ is 12.7 × 10⁻¹⁶ Ω m² in the ab plane and 8.66 along c, with a harmonic mean of 11.0."]}, "run_times": {"this_property": ["r²SCAN single point with band energies, 3 runs (4 atoms, 700 k-points): from 8 s (bands at 125 k-points) to 10 s (bands at 315 k-points) on 4 vCPUs (AMD EPYC), summing to 26 s.", "BoltzTraP2, band interpolation and Boltzmann transport, 2 runs (4 atoms, 5 bands): 10 s (315 irreducible k-points) and 11 s (125 irreducible k-points) on 4 vCPUs (AMD EPYC).", "Together these used 3.1 vCPU-minutes."]}}